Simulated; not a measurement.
{"title": "A matched pair for the selective deposition of HfO₂: HfCp(OMe)₃, with no inhibitor, on oxidised TiN and on SiO₂", "precursor": "HfCp(OMe)₃ [(cyclopentadienyl)trimethoxohafnium]", "series": ["Selective deposition: HfCp(OMe)₃ [(cyclopentadienyl)trimethoxohafnium], with no inhibitor, on two surfaces. The first is each member in turn, and the second is amorphous SiO₂ with 4.1 OH per nm²", "Selective deposition: each precursor, with no inhibitor, on two surfaces. The first is TiN(111), with a full layer of O in the places of the next N, and H on one O in three, and the second is amorphous SiO₂ with 4.1 OH per nm²"], "method": "Plane-wave PAW DFT, on periodic slabs. Learned potentials quenched any glass and proposed the poses and paths, and r²SCAN+rVV10 refined the lowest, so it gives the structures, bond lengths and charges. The other functionals' energies are single points on those structures, with hybrids only where the slab has a gap. A lower pose or path may exist, and only a few sorts of first reaction were searched.", "known_errors": "Such calculations failed our test of whether they predict a measured selectivity. A kinetic rule, which we fixed beforehand, turned their energies into a call of growth on one surface, on the other, or with no selectivity. It was right for 22 of 50 published cases (44%), where always saying “no selectivity” is right for 25. Of the 25 selective cases it got 6 and had 3 backwards, and it called 9 of the other 25 selective. Where all the functionals agreed it was right for 19 of 38. On 24 further cases it got 11, as does that same guess. This tests the slabs, the energies and that rule together, and says nothing of any one energy's accuracy. The simpler comparisons of rates that are given here weren't tested themselves, and neither they nor the methods' agreement should be read as a forecast of whether or where a film grows. Each surface is one small, ideal patch, which is taken to stay as it is. A rate is that of the most reactive site that was found, however scarce, so a face with few such sites can seem as reactive as one with many. Steps, grain boundaries, dirt, later reactions, the precursor's decomposition in the gas and the growth of nuclei are left out, so a ratio of first steps' rates isn't a film's selectivity. This method's transition states missed our check against measurements: r²SCAN+rVV10 put 18 of 19, mostly of small molecules on silicon and metals, lower against the gas than experiments do, and was off by 0.38 eV on average (76% of their mean size, or 3.7 decades in a rate at 250 °C), and rev-vdW-DF2 by 0.30 eV (59%). A second check judged r²SCAN+rVV10's mean errors by pass marks that we fixed beforehand. Its measurements are mostly of small molecules, and its desorptions mostly of weakly bound ones, near 200 K. The 55 free-energy barriers to desorption from metals were 22% off, mostly too high, which passes, but is no better than guessing one value for all (rev-vdW-DF2 was 30% off, mostly too low, and misses). Without Au and Ag r²SCAN+rVV10's error is 32%, which would miss. The 31 on bare oxides and graphite were 18% off, which passes (rev-vdW-DF2 was 29% off, and misses). The 20 prefactors of desorption were 1.5 decades off, mostly too high, which only just passes, but is no better than guessing one value for all. The 16 free-energy barriers to a first reaction on metals were 26% off, mostly too low, which misses (rev-vdW-DF2 was 26% off, mostly too low, and misses). The 14 free-energy barriers to a layer's decomposition on metals were 51% off, mostly too high, which misses, and is no better than guessing one value for all (rev-vdW-DF2 was 50% off, and misses). The worst was four times too high, in a perfect layer that left its fragments no free site, and 3 more layers gave no value. The 10 chances that a precursor reacts at a collision were 4.2 decades off, too high in 8, which misses, and is no better than guessing one value for all (rev-vdW-DF2 was 4.0 decades off, too high in 8, and misses). About half of those references are our estimates from the dose that saturates a face, whereas the calculation is for its best site. The 12 chances that H₂ or CH₄ reacts at a collision with a metal were 1.6 decades off, too high in 12, which passes (rev-vdW-DF2 was 1.0 decades off, too high in 10, and passes). The 43 full layers' densities were 27% off, which misses. On metals the outcome was right for 42 of 43 molecules that react on heating, and 18 of 27 that leave whole, which misses. Another 5 of its slowest cases hadn't ended. No rate was checked for a precursor of Mo, Ru or Hf, on a native oxide, or for any precursor on a layer. Our oxidised TiN ends in a closed, ordered layer, in which each O is bonded to three Ti, with no terminal OH or open Ti. In r²SCAN+rVV10 at 250 °C, eight inhibitors reacted 3 to 26 decades more slowly on it than on our amorphous TiO₂, so a real, disordered oxide on TiN may be far more reactive. The SiO₂ slab isn't in its lowest form. The values here count from the slab as it was prepared, unless they say otherwise.", "definitions": "Energies are electronic ones, in eV, with no zero-point term. A binding energy, a top and a reaction energy count from the surface and the molecule apart, and are negative where they lie lower. A reaction's top is its highest saddle, or what stands in for one, and its products may lie higher still. Its barrier is that top above the whole molecule's bound state, as it's given. No barrier was searched between that state and the gas or a path's start, so the desorption barrier is taken as the binding's size. A reaction's values are those of the site where its path was followed, and its product may lie lower at another. A table of the fastest reaction's rates takes each method's own fastest at each temperature. A star marks what is bound to the surface, and ·H a molecule or ligand that has taken up a hydrogen.", "rates": {"about": "Rates are by transition-state theory, from each named method's energies on r²SCAN+rVV10's structures, with a value for each temperature. The spread is the range of the methods' logarithms. rev-vdW-DF2 and optB88-vdW are close kin, so their agreement shows little. Gases are ideal, with their translation, rigid rotation, symmetry number and spin. Calculated vibrations are r²SCAN+rVV10's harmonic ones, of the whole molecule and of the surface's light atoms that it engages. A small imaginary one counts as real, and any under 50 cm⁻¹ is raised to that. Estimated vibrations come from a rule of ours, which turns a gas's rigid motions into soft vibrations and is fitted to calculated ones, so their prefactors are only typical ones. On 919 calculated states, most of them outside that fit, it misses the free energy's thermal part by 12% on average (about 13-fold in a rate at 280 °C), and by far more with bulky ligands, so it's shifted to match a like calculated state where there is one. Every site is taken to cover 0.2 nm², to match the calculated one, to ignore its neighbours and to trap each molecule that strikes it while it's empty. Desorption follows from that by detailed balance. “At once” marks a constant over kT/h, about 10¹³ s⁻¹, where this theory fails and no spread is given. A reaction's rate is how fast an unreacted site is converted for good, if that were its only reaction. A product can fall back until its by-product leaves, or until a further step uses it up, which is assumed to take a second. Only the time that a site spends unreacted is counted, so a rate can exceed that step's. A reaction with no barrier, whose product lies below the bound molecule, is taken straight from the gas, with no wait as that molecule, so its rate is an upper limit. The rate includes the wait for a molecule, so it can't exceed the collisions, and methods that all reach that limit may still differ on the barrier. Tunnelling, other conformers and a weakly bound molecule's free gliding are left out, so the spread isn't the whole error. These are single steps on an ideal face, and not rates of growth.", "celsius": [150, 250, 350], "pressures_Pa": {"precursor": 10}}, "surfaces": {"oxidised TiN": {"is": "TiN(111), with a full layer of O in the places of the next N, and H on one O in three", "note": "The full, ordered layer is an idealised ending.", "work_function_eV": {"r²SCAN+rVV10": 3.53}}, "SiO₂": {"is": "amorphous SiO₂ with 4.1 OH per nm²", "note": "This is one patch of 1.5 nm² of one glass, whose sites differ from each other and from other patches'. It has strained small rings, and hollows about 5 Å deep.", "slab's_band_edges_from_the_vacuum_eV": {"r²SCAN+rVV10": {"highest_filled": -8.15, "lowest_empty": -1.93}, "HSE06-D3(BJ)": {"highest_filled": -9.09, "lowest_empty": -1.75}}}}, "precursor_on_the_clean_surfaces": {"oxidised TiN": {"cell": "0.93 nm², 112 atoms before the gas, 3×3 k-points and 540 eV", "doubts": ["Some of these results are doubtful; see the notes after them."], "whole_molecule": {"held_by": "1 bond between its Hf and the face's O and 2 hydrogen bonds between its O and the face's H", "shortest_distances_Å": {"its Hf to the face's O": 2.1, "its O to the face's H": 1.08}, "its_most_stretched_bond": "Hf–O, by 11%", "bader_charge_of_the_bound_molecule_e": 0.14, "binding_energy_eV": {"r²SCAN+rVV10": -1.64, "rev-vdW-DF2": -1.35, "optB88-vdW": -1.67, "spread": "0.32 eV (20%)"}, "vibrations": "calculated", "desorption": {"log10_prefactor_per_second_at_250_C": 22.0, "log10_rate_constant_per_second": {"r²SCAN+rVV10": [2.5, 6.2, 8.8], "rev-vdW-DF2": [6.0, 9.1, 11.1], "optB88-vdW": [2.1, 5.9, 8.5], "spread": [3.9, 3.2, 2.6]}}}, "fastest_reaction_by_r²SCAN+rVV10_at_250_C": {"equation": "O–H* + HfCp(OMe)₃ → O–Hf(C₅H₅)(OMe)₂* + MeOH, with further changes of bonds", "doubts": ["Some of these results are doubtful; see the notes after them."], "sort": "exchange of its OMe with the face's O–H", "reaction_energy_with_the_by_product_in_the_gas_eV": {"r²SCAN+rVV10": -1.43, "rev-vdW-DF2": -1.22, "optB88-vdW": -1.47, "spread": "0.25 eV (17%)"}, "desorption_barrier_of_the_by_product_eV": {"r²SCAN+rVV10": 0.24, "rev-vdW-DF2": 0.16, "optB88-vdW": 0.22, "spread": "0.08 eV (33%)"}, "vibrations": "calculated", "notes_on_the_results": {"doubts": ["No barrier was found on the path to its product, so its rate is an upper limit.", "Bonds other than its own changed too, and the energies include that."]}}, "log10_rate_of_the_fastest_reaction_per_site_per_second": {"r²SCAN+rVV10": [4.1, 4.1, 4.1], "rev-vdW-DF2": [4.1, 4.1, 4.1], "optB88-vdW": [4.1, 4.1, 4.1], "spread": [0.0, 0.0, 0.0]}, "notes_on_the_results": {"doubts": ["The bound molecule comes within 3.0 Å of its periodic image, so its energy includes that contact."]}}, "SiO₂": {"cell": "1.45 nm², 101 atoms before the gas, 1×1 k-points and 540 eV", "whole_molecule": {"held_by": "2 hydrogen bonds between its O and the face's H", "shortest_distances_Å": {"its O to the face's H": 1.59}, "its_most_stretched_bond": "Hf–O, by 3%", "bader_charge_of_the_bound_molecule_e": 0.09, "binding_energy_eV": {"r²SCAN+rVV10": -1.45, "rev-vdW-DF2": -1.36, "optB88-vdW": -1.67, "HSE06-D3(BJ)": -1.58, "ωB97M-V": -1.44, "spread": "0.31 eV (21%)"}, "vibrations": "calculated", "desorption": {"log10_prefactor_per_second_at_250_C": 22.1, "log10_rate_constant_per_second": {"r²SCAN+rVV10": [6.0, 9.1, 11.1], "rev-vdW-DF2": [7.1, 10.0, 11.9], "optB88-vdW": [3.4, 7.0, 9.4], "HSE06-D3(BJ)": [4.4, 7.8, 10.1], "ωB97M-V": [6.1, 9.2, 11.2], "spread": [3.7, 3.0, 2.5]}}}, "fastest_reaction_by_r²SCAN+rVV10_at_250_C": {"equation": "O–H* + HfCp(OMe)₃ → O–Hf(C₅H₅)(OMe)₂* + MeOH", "sort": "exchange of its OMe with the face's O–H", "lengths_at_its_top_Å": {"O–H, parting": 1.1, "H–O, forming": 1.33, "Hf–O, forming": 2.29}, "barrier_eV": {"r²SCAN+rVV10": 0.31, "rev-vdW-DF2": 0.36, "optB88-vdW": 0.4, "HSE06-D3(BJ)": 0.41, "ωB97M-V": 0.37, "spread": "0.10 eV (32%)"}, "top_eV": {"r²SCAN+rVV10": -1.14, "rev-vdW-DF2": -1.0, "optB88-vdW": -1.27, "HSE06-D3(BJ)": -1.17, "ωB97M-V": -1.08, "spread": "0.27 eV (24%)"}, "reaction_energy_with_the_by_product_in_the_gas_eV": {"r²SCAN+rVV10": -1.13, "rev-vdW-DF2": -1.07, "optB88-vdW": -1.27, "HSE06-D3(BJ)": -1.31, "ωB97M-V": -1.18, "spread": "0.24 eV (21%)"}, "desorption_barrier_of_the_by_product_eV": {"r²SCAN+rVV10": 0.64, "rev-vdW-DF2": 0.51, "optB88-vdW": 0.62, "HSE06-D3(BJ)": 0.51, "ωB97M-V": 0.64, "spread": "0.13 eV (20%)"}, "vibrations": "calculated", "log10_prefactor_per_second_at_250_C": 12.6}, "log10_rate_of_the_fastest_reaction_per_site_per_second": {"r²SCAN+rVV10": [4.1, 4.1, 3.5], "rev-vdW-DF2": [4.1, 3.8, 2.5], "optB88-vdW": [4.1, 4.1, 4.0], "HSE06-D3(BJ)": [4.1, 4.1, 3.7], "ωB97M-V": [4.1, 4.0, 3.1], "spread": [0.0, 0.3, 1.5]}, "other_reactions": [{"equation": "O–H* + HfCp(OMe)₃ → O–Hf(OMe)₃* + CpH", "r²SCAN+rVV10": {"top_eV": -0.41, "reaction_energy_with_the_by_product_in_the_gas_eV": -0.88}}]}}, "comparison": {"about": "These are calculated steps on ideal slabs, and no forecast of whether or where a film grows, even where the methods agree. A rule that we built on such steps called 22 of 50 published cases of selective deposition rightly (44%), where always saying “no selectivity” gets 25. What follows comes from the same states as the rates above. The precursor's uptake is how often an empty site gains it for at least a second. Where the bound molecule stays that long, every collision is assumed to count, less any that a calculated saddle before that state turns back. Otherwise it's the collisions times the chance of its likeliest reaction that leaves its central atom there. It has a range where a product can fall back or carry that atom off, or where the whole molecule, if it ignored its neighbours, would fill most sites but leaves within a second, as the further step that uses that state up takes a second or no time. Where r²SCAN+rVV10 has a by-product leave within that second, its calculated exit is the further step, and gives no range.", "log10_of_the_precursor's_uptake_on_oxidised TiN_over_that_on_SiO₂": {"r²SCAN+rVV10": [0.0, 0.0, 0.6], "rev-vdW-DF2": [0.0, 0.3, 1.6], "optB88-vdW": [0.0, 0.0, 0.1], "spread": [0.0, 0.3, 1.5]}, "at_250_C": "By r²SCAN+rVV10, on oxidised TiN the precursor is taken up by reacting (O–H* + HfCp(OMe)₃ → O–Hf(C₅H₅)(OMe)₂* + MeOH, with further changes of bonds), at about 10^4 s⁻¹. On oxidised TiN DFT didn't search for a barrier on the way to that path's start, so the rate may be too high. On SiO₂ the precursor is taken up by reacting (O–H* + HfCp(OMe)₃ → O–Hf(C₅H₅)(OMe)₂* + MeOH), at about 10^4 s⁻¹. Its calculated uptake is within tenfold on the two by all 3 methods. It's over 1 s⁻¹ on both by all 3 methods."}, "run_times": {"about": "Measured hours of all the calculations that this pair draws on, most of which other records share. A card is a GPU.", "programs": ["dft", "dft", "PET-MAD-S 1.6.0", "simple-dftd3 1.7"], "r²SCAN+rVV10": {"core_hours": 544.54, "card_hours": 0.21}, "rev-vdW-DF2": {"core_hours": 19.24}, "optB88-vdW": {"core_hours": 20.32}, "HSE06-D3(BJ)": {"core_hours": 0.19, "card_hours": 0.06}, "ωB97M-V": {"core_hours": 0.8, "card_hours": 0.14}, "searches, and other runs": {"core_hours": 223.4, "card_hours": 0.08}}}